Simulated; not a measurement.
{"formula": "Cs2RbAcCl6", "space_group": "C2/m", "property": "effective masses", "method": {"name": "r²SCAN+rVV10 without spin–orbit coupling or phonons, as the bare bands' conductivity masses, averaged over each edge's carriers at 300 K", "program": "The DFT code and BoltzTraP2 26.3.1"}, "notes": ["A carrier's mass is the harmonic mean over directions.", "The distance to the next band is the least at one k-point, among the states within 0.1 eV of the edge.", "A density-of-states mass gives the effective density of states at 300 K, and can lie under the conductivity mass where a band isn't parabolic.", "Coordinates of k are in the reciprocal axes of the conventional cell.", "The remaining notes are on the crystal's structure and ground state.", "The gap of a halide in r²SCAN+rVV10 is typically 25 to 35% too narrow, by our tests."], "caution": "Some of these results are doubtful; see the notes after them.", "structure": {"cell": {"a": 13.814, "b": 7.978, "c": 8.462, "beta": 123.4}, "sites": [["Cs", "4i", 0.2437, 0, 0.7328], ["Rb", "2a", 0, 0, 0], ["Ac", "2d", 0, 0.5, 0.5], ["Cl", "4i", 0.2702, 0, 0.1621], ["Cl", "8j", 0.0685, 0.2509, 0.3363]], "relaxed_in": "r²SCAN+rVV10", "starting_structure": "a calculated one from the Alexandria database"}, "values": {"electron_mass_mₑ": 0.47, "electron_masses_by_direction_mₑ": {"at 15° from the normal to the bc plane": 0.45, "across that direction": 0.49}, "electron_density_of_states_mass_mₑ": 0.47, "effective_density_of_conduction_states_at_300_K_per_cm3": 8e+18, "conduction_bottom_at": "Γ", "distance_to_the_next_conduction_band_eV": 0.71, "hole_mass_mₑ": 8.4, "hole_masses_by_direction_mₑ": {"normal to the ab plane": 6.4, "along a": 9.7, "along b": 10}, "hole_density_of_states_mass_mₑ": 7.4, "effective_density_of_valence_states_at_300_K_per_cm3": 5.1e+20, "valence_top_at": "zone-boundary point k = (0, 0, 0.5)", "distance_to_the_next_valence_band_eV": 0.0}, "ground_state": {"method": "r²SCAN+rVV10", "program": "dft", "energy_above_hull_meV_per_atom": 64, "magnetic_order": "none"}, "notes_on_the_results": {"notes": ["A check of the slopes at some points suggests that the interpolation makes the holes about 11% too heavy."], "on_the_method": {"known_error": "We have no test on bands as narrow as its holes', whose masses depend strongly on the functional, and whose real carriers often hop as small polarons, while in our tests the electrons' masses of 12 semiconductors were 8% off HSE06's."}}, "run_times": {"this_property": ["r²SCAN+rVV10 single point with band energies, 5 runs (10 atoms, 3×3×3 k-mesh): from 22 s (bands at 44 k-points) to 73 s (bands at 320 k-points) on 16 vCPUs, summing to 4.4 min.", "r²SCAN+rVV10 single point with band energies (10 atoms, 3×3×3 k-mesh, bands at 26 k-points): 60 s on 4 vCPUs (Intel Xeon).", "BoltzTraP2, band interpolation and Boltzmann transport (10 atoms, 12 bands, 555 irreducible k-points): 33 s on 4 vCPUs (AMD EPYC).", "Together these used 77 vCPU-minutes."]}}